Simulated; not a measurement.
{"formula": "Rb2LaCeTe4", "space_group": "P2/m", "property": "magnetic ordering temperature, exchange couplings and magnons", "method": {"name": "r²SCAN+rVV10 fit to collinear orders' energies, with a classical Monte Carlo", "program": "The DFT code and UppASD 6.0.2", "known_error": "Our tests had too few crystals with such spins to give its error."}, "notes": ["The couplings are from the energies of collinear orders, with the relaxed crystal held. 16 runs were made, in cells of up to 32 atoms. The k-meshes have 12 to 24 points.", "The Curie–Weiss temperature is much rougher than an ordering temperature, and can have the wrong sign where couplings compete.", "With the same couplings, quantum spins S would have mean-field and Curie–Weiss temperatures (S + 1)/S times as large as these classical ones.", "The remaining notes are on the crystal's structure and ground state.", "r²SCAN leaves the 4f electron of trivalent Ce at the Fermi level, which can make an insulator a metal. A partly filled 4f shell has several states in r²SCAN, and a calculation can end in one that is up to 0.1 eV per atom above the lowest.", "r²SCAN+rVV10 can choose the wrong magnetic order, or give one to a crystal that really has none."], "caution": "Some of these results are doubtful; see the notes after them.", "values": {"neel_temperature_K": null}, "structure": {"cell": {"a": 8.127, "b": 4.692, "c": 8.837, "beta": 107.84}, "sites": [["Rb", "1a", 0, 0, 0], ["Rb", "1e", 0.5, 0.5, 0], ["La", "1f", 0, 0.5, 0.5], ["Ce", "1g", 0.5, 0, 0.5], ["Te", "2m", 0.2386, 0, 0.7096], ["Te", "2n", 0.2659, 0.5, 0.2915]], "relaxed_in": "r²SCAN+rVV10", "starting_structure": "a calculated one from the Alexandria database"}, "ground_state": {"method": "r²SCAN+rVV10", "program": "dft", "energy_above_hull_meV_per_atom": 0, "magnetic_order": "antiferromagnetic"}, "notes_on_the_results": {"notes": ["Because of the f moments of Ce, none of the figures below is given as a value.", "They are fitted to E = −Σ J e·e over pairs of unit vectors, so a positive J favours parallel spins. There are 5 couplings, out to 9.4 Å, which take in those of longer bonds. The fit misses the energies by 0.01 meV per spin, where those energies span 0.67 meV per spin. The spins are Ce 1.0 μB, by the orders' net moments. Spin–orbit coupling is left out, and the functional describes the f moments of Ce badly, so what follows may be far from the truth.", "The chief couplings in meV, each with the first atom's number of such neighbours and how their spins lie: Ce–Ce −0.26 (2 at 4.69 Å, opposed), +0.01 (2 at 8.13 Å, parallel), +0.01 (2 at 8.84 Å, parallel), −0.04 (6 at 9.38 Å, 67% opposed).", "All of one atom's couplings add up to: Ce +0.64 meV. In such a sum each counts as positive where it favours this order. In the model, parallel spins lie 0.67 meV per spin above this order, with the structure held.", "In the model this order is stable against every small turn, so no spiral, canting or other order lies lower.", "In a classical Monte Carlo (UppASD) it orders at 1.2 K, against 2.5 K in mean field. The Curie–Weiss temperature is −2.7 K for these classical spins.", "Magnons, by UppASD's linear spin-wave theory without anisotropy: their band is 1.3 meV wide, and long waves travel at 0.84 km/s in the fastest direction and 0.25 in the slowest.", "The remaining notes are on the crystal's structure and ground state.", "Beside the open 4f shell of trivalent Ce, the gap in r²SCAN+rVV10 usually opens at the 4f levels, and one of this size was typically a third of HSE06's in our tests."]}, "run_times": {"this_property": ["r²SCAN+rVV10 single point, 16 runs (spin-polarised): from 28 s (16 atoms, 24 k-points) to 2.9 min (32 atoms, 12 k-points) on 16 vCPUs, summing to 23 min.", "UppASD, classical Heisenberg Monte Carlo temperature scan with the model's ground state and spin waves (2 spins and 12 couplings per cell, supercells of some thousands of spins): 18 s on 16 vCPUs (AMD EPYC).", "Together these used 6.2 vCPU-hours."]}}